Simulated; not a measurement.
{"formula": "In3AlN4", "space_group": "Cm", "property": "Bader charges", "method": {"name": "r²SCAN, with Bader's analysis of the density", "program": "our DFT code", "known_error": "In our tests on over 100 crystals, our DFT code's and VASP's mean charges of an element differed by 0.01 e in the median, and by about 0.3 e at most, in perchlorates, where our DFT code's match a calculation with all the electrons."}, "notes": ["Sites are numbered by element in the order of the structure's list, and are given only where an element's atoms differ by 0.05 e or more.", "A Bader charge is not an oxidation state: in a salt it's usually smaller, and in an alloy it also counts how the atoms share the space.", "Our own script averages the atoms' charges, and gives any maximum of the density on a bond between two like atoms of a non-metal or metalloid to those atoms."], "structure": {"cell": {"a": 12.596, "b": 3.421, "c": 5.952, "beta": 117.86}, "sites": [["In", "2a", 0, 0, 0], ["In", "2a", 0.2424, 0, 0.9055], ["In", "2a", 0.4867, 0, 0.4897], ["Al", "2a", 0.7442, 0, 0.4169], ["N", "2a", 0.1964, 0, 0.2227], ["N", "2a", 0.4326, 0, 0.0973], ["N", "2a", 0.6818, 0, 0.6555], ["N", "2a", 0.9157, 0, 0.5901]], "relaxed_in": "r²SCAN", "starting_structure": "an ordered model of a disordered alloy, made by putting other elements into a structure from the Materials Project or the Crystallography Open Database and relaxing it with the learned potential PET-OMat"}, "values": {"mean_charges_e": {"In": 1.55, "Al": 2.46, "N": -1.77}, "charges_of_unlike_sites_e": {"N1": -1.97, "N2": -1.58, "N3": -1.77, "N4": -1.78}, "mean_basin_volumes_Å3": {"In": 15.0, "Al": 4.3, "N": 16.1}}, "ground_state": {"method": "r²SCAN", "program": "our DFT code", "energy_above_hull_meV_per_atom": 69, "magnetic_order": "none"}, "notes_on_the_results": {"notes": ["The remaining notes are on the crystal's structure and ground state.", "At its size, the gap in r²SCAN is typically 20 to 40% too narrow, by our tests, and can be under half the real one."]}, "run_times": {"this_property": ["Our DFT code, r²SCAN single point with Bader charges (8 atoms, 384 k-points): 21 s on 4 vCPUs (AMD EPYC)."]}}